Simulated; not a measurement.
{"formula": "Sr6Zn5Al", "space_group": "Cmmm", "property": "electric field gradients and quadrupole couplings", "method": {"name": "r²SCAN", "program": "dft", "known_error": "In our tests on 74 crystals, 83 quadrupole couplings of various elements lay typically 10% from the measured ones, and within 25% four times in five, though small ones can be far off."}, "notes": ["The gradients are for atoms at rest. Vzz is the tensor's principal value of largest size. A coupling is the size of eQVzz/h, for the isotope's tabulated quadrupole moment Q (Stone, IAEA, INDC(NDS)-0833, 2021). A site's number counts its element's sites in the structure's order."], "caution": "Some of these results are doubtful; see the notes after them.", "values": {"sites": {"Sr1": {"Vzz_1e21_V_per_m2": 1.0, "asymmetry": 0.99, "isotope": "87Sr", "quadrupole_coupling_size_MHz": 7.41, "highest_NQR_line_MHz": 1.13}, "Sr2": {"Vzz_1e21_V_per_m2": -1.63, "asymmetry": 0.24, "isotope": "87Sr", "quadrupole_coupling_size_MHz": 12.0, "highest_NQR_line_MHz": 1.99}, "Zn1": {"Vzz_1e21_V_per_m2": -1.08, "asymmetry": 0.04, "isotope": "67Zn", "quadrupole_coupling_size_MHz": 3.17, "highest_NQR_line_MHz": 0.951}, "Zn2": {"Vzz_1e21_V_per_m2": -0.47, "asymmetry": 0.11, "isotope": "67Zn", "quadrupole_coupling_size_MHz": 1.39, "highest_NQR_line_MHz": 0.417}, "Zn3": {"Vzz_1e21_V_per_m2": -0.83, "asymmetry": 0.23, "isotope": "67Zn", "quadrupole_coupling_size_MHz": 2.45, "highest_NQR_line_MHz": 0.728}, "Al": {"Vzz_1e21_V_per_m2": -0.26, "asymmetry": 0.73, "Vzz_axis": "along c", "isotope": "27Al", "quadrupole_coupling_size_MHz": 0.911, "highest_NQR_line_MHz": 0.252}}}, "structure": {"cell": {"a": 5.495, "b": 16.553, "c": 7.826}, "sites": [["Sr", "4k", 0, 0, 0.2462], ["Sr", "8n", 0, 0.3322, 0.2497], ["Zn", "2b", 0.5, 0, 0], ["Zn", "4i", 0, 0.1674, 0], ["Zn", "4j", 0, 0.1605, 0.5], ["Al", "2c", 0.5, 0, 0.5]], "relaxed_in": "r²SCAN", "starting_structure": "a calculated one from the Alexandria database"}, "ground_state": {"method": "r²SCAN", "program": "dft", "energy_above_hull_meV_per_atom": 54, "magnetic_order": "none"}, "notes_on_the_results": {"notes": ["At Al, a coarser mesh of k-points changes the gradient by 12%.", "By Löwdin's projections, Al's p orbital along the axis of Vzz holds 0.83 electrons, and the two across it 0.84 each on average. These counts move charge from anions to cations, so they compare only between sites with like neighbours, and to about 0.03 electron. In our tests an imbalance of under 0.2 electron followed the gradient poorly.", "At Sr1, Sr2, Zn1, Zn2 and Zn3, a coarser mesh of k-points may change the gradient by up to a quarter, or by 0.04 × 10²¹ V/m² where it is small.", "Where the asymmetry is near 1, Vzz's sign and axis say little."]}, "run_times": {"this_property": ["r²SCAN single point with electric field gradients, 2 runs (12 atoms): 7 s (270 k-points) and 15 s (540 k-points) on 16 vCPUs (AMD EPYC).", "r²SCAN single point (12 atoms, 270 k-points): 15 s on 16 vCPUs (AMD EPYC).", "Together these used 9.9 vCPU-minutes."]}}